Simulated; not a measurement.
{"formula": "Cs2Hg3S4", "space_group": "Ibam", "property": "the band gap in LAK, TASK, mTASK or HLE17, semilocal stand-ins for a hybrid", "method": {"name": "a meta-GGA made for gaps, starting from the crystal as relaxed in r²SCAN+rVV10", "program": "VASP 6.6.1", "settings": {"functional": "TASK"}, "run_in": "TASK", "in_general": "Each meta-GGA is self-consistent on the ground state's structure and magnetic order, without spin–orbit coupling. Against measured gaps, our mean signed errors for s–p semiconductors and for insulators over 4.5 eV were: TASK +0.1 and −0.5 eV, mTASK +0.4 and +0.5, LAK −0.2 and −2.4, HLE17 −0.3 and −1.7, and r²SCAN −0.6 and −2.5. All were low for oxides with empty d shells, and TASK averaged −0.7 in oxides and fluorides. VASP gives the levels, and our own scripts find the band edges. Any check in GPAW calls Libxc through a wrapper of our own for LAK and HLE17, and makes some of its PAW files afresh."}, "values": {"band_gap_in_TASK_in_eV": 3.12, "excess_of_the_least_direct_gap_over_the_band_gap_in_TASK_in_eV": 0.03}, "structure": {"cell": {"a": 6.252, "b": 11.627, "c": 14.379}, "sites": [["Cs", "8j", 0.2407, 0.3799, 0], ["Hg", "4a", 0, 0, 0.25], ["Hg", "8g", 0, 0.3431, 0.25], ["S", "16k", 0.2215, 0.1326, 0.1414]], "relaxed_in": "r²SCAN+rVV10", "starting_structure": "a measured one from the Crystallography Open Database"}, "notes_on_the_results": {"notes": ["Band gap in TASK, by VASP, on the structure that r²SCAN+rVV10 gave: 3.12 eV, indirect, from a point near k = (0.24, 0, 0) to Γ. At their nearest, the two edges' k-points lie 0.24 Å⁻¹ apart. The least direct gap is 3.15 eV, at Γ. Here k is in the reciprocal axes of the conventional cell.", "Band gap in r²SCAN+rVV10 itself, by our DFT code in the ground state: 2.26 eV, direct, at Γ."]}, "run_times": {"this_calculation": ["VASP, TASK ground state and band-edge search (18 atoms, 24 k-points): 15 min on 16 vCPUs (AMD EPYC)."]}}